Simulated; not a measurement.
{"formula": "Pb2ZrTiO6", "space_group": "R3m", "property": "point defect", "of": {"defect": "Tl on Pb's site", "site": ["Pb", "3a", 0, 0, 0]}, "method": {"name": "DD-RSH-CAM supercell at one k-point, with the atoms relaxed from where r²SCAN left them after a search in PBEsol, and corrected for its size, with r²SCAN's changes of energy in a larger supercell of 130 atoms", "program": "VASP 6.6.1, with our DFT code for the band gap and the permittivities, and pydefect 0.10.1 for the correction", "known_error": "Four deep acceptors' levels were 0.4 to 1.2 eV deeper than measured; those tests had no larger supercell and no relaxation in the hybrid."}, "notes": ["Spin–orbit coupling is left out, and could move a level in the 6p shell of Tl by half an eV or more, though hardly one in its 6s shell.", "Only the nearest neighbours are listed, so longer bonds may be left out. An element's sites are numbered in the order in which the structure lists them.", "The remaining notes are on the crystal's structure and ground state.", "In a wide-gap oxide of Ti, V, Nb, Ta, Mo or W, the gap in r²SCAN is typically 0 to 15% below the measured edge of absorption, by our tests."], "caution": "Some of these results are doubtful; see the notes after them.", "values": {"host_band_gap_eV": 4.36, "stable_charges": [1, -1], "transition_levels": [{"charges": "+1/-1", "above_valence_band_eV": 1.1, "below_conduction_band_eV": 3.25}]}, "structure": {"cell": {"a": 5.735, "c": 14.245}, "sites": [["Pb", "3a", 0, 0, 0], ["Pb", "3a", 0, 0, 0.4975], ["Zr", "3a", 0, 0, 0.7296], ["Ti", "3a", 0, 0, 0.2297], ["O", "9b", 0.1667, 0.8333, 0.2936], ["O", "9b", 0.1768, 0.8232, 0.7987]], "relaxed_in": "r²SCAN", "starting_structure": "a calculated one from the Materials Project"}, "ground_state": {"method": "r²SCAN", "program": "our DFT code", "energy_above_hull_meV_per_atom": 31, "magnetic_order": "none"}, "notes_on_the_results": {"notes": ["Charges from +1 to −1 were calculated, in a supercell of 60 atoms whose images lie 10.0 Å apart. There, at one mean-value k-point, away from Γ, VASP relaxed 21 defect structures with PBEsol, and then, with r²SCAN, the best at each charge that the defect held. A relaxation stops, often at its first step in the second functional, once it is predicted to gain under 4 meV more in the first or 8 meV in the second, and that gain is counted. One that runs out of steps may have up to 50 meV left. The size correction (after Kumagai and Oba) uses a static permittivity of 30 to 171 by axis. Each of two sites of Pb had its own search through the charges. The numbers here are for the site Pb1, on which the defect costs least in r²SCAN, to within 0.05 eV, at a charge of +1.", "VASP then relaxed the perfect cell and four of the defect's structures in DD-RSH-CAM, on the same lattice. The perfect cell's atoms moved by up to 0.05 Å, which gained 0.11 eV, and the defect's structures were given the same moves beforehand. The valence-band top is the perfect cell's highest level, moved by r²SCAN's step from its k-point to the true top. The gap of 4.36 eV is DD-RSH-CAM's by our DFT code on r²SCAN's structure, less the 0.01 eV by which relaxing narrowed it at the cell's k-point. These values leave out spin–orbit coupling, which narrows the ground state's gap by 0.04 eV. DD-RSH-CAM's share of exact exchange falls from 100% at short range to 16% at long range, which is the inverse of the crystal's electronic permittivity, and is half way between at 0.3 Å. Where a band edge is made of d levels whose shell isn't full, DD-RSH-CAM's gap can be far too wide: by 1 to 3 eV in the monoxides from MnO to NiO (Liu et al., 2020, J. Phys.: Condens. Matter 32, 015502). In our tests it is 0.7 eV too wide in TiO₂, whose shell is empty, and in LiCoO₂, whose cobalt has no moment, it is 6.5 eV where HSE06 gives 4.2.", "With r²SCAN, VASP also relaxed the states that are stable or nearly so in a larger supercell, of 130 atoms whose images lie 12.8 Å apart, and corrected them likewise. That changed their energies by +0.02 eV at +1, +0.04 eV at 0 and −0.02 eV at −1. DD-RSH-CAM wasn't run in that cell, and its energies at those charges are given the same changes.", "As the Fermi level rises through the gap, the defect's charge goes from +1 to −1. (+1/−1) lies 1.10 eV above the valence-band top and 3.25 eV below the conduction-band bottom. It takes more than one electron at once (negative U), and there the charge 0 lies 0.16 eV higher.", "Counting from the valence-band top, the study from r²SCAN's energies, in HSE06's gap of 3.9 eV, has (+1/−1) at 0.90 eV. That puts (+1/−1) 2.98 eV below HSE06's conduction-band bottom.", "At a charge of −1, it has 12 O at 2.79 to 3.16 Å, where Pb had 9 O at 2.39 to 2.95 Å, and lies 0.3 Å off the site. At a charge of +1, it has 5 O at 2.25 to 2.37 Å, where Pb had 3 O at 2.39 Å, and lies 0.4 Å off the site.", "The defect's own relaxation in DD-RSH-CAM gained 0.26 eV at +1, 0.01 eV at 0 and 0.01 eV at −1.", "The following capture's numbers are only for information, and aren't settled, since one of its two states isn't counted as stable. At a charge of 0 the defect can capture an electron from the conduction-band bottom, which frees 3.42 eV. The atoms then move, by 5.5 amu^½ Å in mass-weighted distance, and give 1.08 eV to phonons, so the emission peaks at 2.34 eV. Of that relaxation, 0.35 eV is the correction for the cell's size, mostly for the ions' polarisation beyond it. The motion and its forces are only those within the cell. By the forces that set off that motion, the phonons' mean energy is 45 meV, and so the Huang–Rhys factor is 24. That makes the band 0.52 eV wide at half its height in the cold, and 0.62 eV at 300 K. The two states' parabolas cross 1.3 eV up, which is the classical barrier to capture without light. Any error in DD-RSH-CAM's gap passes into these energies. This capture is at the level (0/−1), 0.94 eV above the valence-band top and 3.42 eV below the conduction-band bottom. That isn't among the levels above, since the state at a charge of 0 misses being stable by 0.16 eV where it comes nearest. In that state, with one unpaired electron and 42% of the atoms' spin on one Tl, it has 5 O at 2.39 to 2.92 Å, where Pb had 5 O at 2.39 to 2.93 Å.", "The levels on the other site are only for information, and are from r²SCAN's energies in the first supercell, counted from HSE06's valence-band top. On Pb2 it costs 0.03 eV less in mid-gap, and has (+1/0) unsettled at 0.76 eV; (0/−1) at 0.76 eV.", "The remaining notes are on the crystal's structure and ground state.", "Another structure of this formula, one from the Materials Project in space group P4mm, lies 10 meV per atom below the crystal."]}, "run_times": {"this_property": ["Our DFT code, r²SCAN DFPT permittivity and Born charges with their ground state (10 atoms, 4×4×4 k-mesh, 4×4×4 k-mesh for the density and further k-points of its own for the field's response): 16 s on 4 vCPUs (AMD EPYC).", "Our DFT code, RPA@r²SCAN dielectric matrix at one q-point with its ground state (10 atoms, 4 k-points, 1,214 empty bands, 150 eV screening cutoff): 10 s on 16 vCPUs (AMD EPYC).", "Our DFT code, DD-RSH-CAM single point (10 atoms, 50 k-points): 21 s on 16 vCPUs (AMD EPYC).", "Our DFT code, DD-RSH-CAM's screened stand-in single point with band energies (10 atoms, 50 k-points, bands at 3 k-points): 44 s on 16 vCPUs (AMD EPYC).", "Our DFT code, r²SCAN single point (10 atoms, 4×4×4 k-mesh): 6 s on 4 vCPUs (AMD EPYC).", "Our DFT code, HSE06 single point with band energies (10 atoms, 50 k-points, bands at 3 k-points): 34 s on 16 vCPUs (AMD EPYC).", "Our DFT code, r²SCAN single point with band energies (10 atoms, 5×5×5 k-mesh, bands at 4 k-points): 7 s on 4 vCPUs (AMD EPYC).", "Our DFT code, r²SCAN DFPT Γ-point phonons, permittivity and Born charges with their ground state (10 atoms, 4×4×4 k-mesh, 4×4×4 k-mesh for the density and further k-points of its own for the field's response): 17 s on 16 vCPUs (AMD EPYC).", "Our DFT code, r²SCAN DFPT Γ-point phonons with their ground state (10 atoms, 320 k-points): 36 s on 16 vCPUs (AMD EPYC).", "pydefect, finite-size charge corrections, 41 runs: 2 to 4 s each on 4 vCPUs (AMD EPYC), summing to 1.8 min.", "Its runs, timed or not, include those on the perfect crystal, and the semilocal search for the defect's structures."]}}